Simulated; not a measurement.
{"material": "amorphous SiO₂/largely crystalline HfO₂ with an oxide layer of 50% Mg and 50% Nb", "family": "dipole layers between amorphous silica and largely crystalline hafnia", "design": {"dopant": "Nb", "codopant": "Mg", "share": 50}, "added_cations_1e14_per_cm2": {"Mg": 3.63, "Nb": 3.63}, "method": "Learned potentials made this structure. NEP89 quenched the two films, and PET-MAD relaxed them, and then, with every mass set to 25 u, melted the middle of the stack at 5000 K, held it at 3200 K for 4.5 ps, cooled it to 1400 K in 9 ps and then to 100 K, and relaxed it. r²SCAN at 500 eV (PAW, Γ point, dipole correction) then relaxed it for up to 12 steps, towards 0.12 eV/Å. Atoms tagged 0 stayed where the potentials put them, and those tagged 2 moved as one body. The undoped stacks' and crystalline oxides' values were calculated beforehand in the DFT code, with the same PAW files. A threshold shift is the vacuum step of a blank, which is the same stack with a layer of HfO₂, less this stack's.", "check_against_measurements": "This method missed its check: for six elements, differences between mean shifts were 0.32 V off, where 0.25 was allowed and predicting no change gives 0.44. That supports a large change's direction, and not its size. The other quantities are unchecked. No measured shift was compared for Nb.", "limits": "There is no silicon channel, gate metal or fixed charge, and the layer was put at the interface by hand. The potentials have no explicit long-range electrostatics. PET-MAD's energies favour large dipoles more than r²SCAN's do, so it probably exaggerates differences between layers. The slab's free faces can set its gap. The melt's height is fixed by an assumed volume for each oxide, which the added thickness mostly repeats.", "note": "This is one small glass. Its step scatters from glass to glass by 0.6 to 1.2 V, depending on the layer, so only the mean of many is a prediction. A state's shares are as the DFT code divides it among the atoms, and another division would give other shares.", "zero_of_the_shifts": "The blank only adds HfO₂ to HfO₂, which should shift nothing, yet its vacuum step lies 0.26 ± 0.05 V from that of the stack with no layer, for an unknown cause. So the zero of these shifts is unsure by about that much, and those from the blank were mostly more negative than the measured ones. This layer's mean shift is negative from the blank and positive from the stack with no layer, so the calculation doesn't show which way it moves a threshold.", "threshold_shift_of_all_cells_V": {"mean": -0.062, "standard_error": 0.082, "cells": 128, "mean_from_the_stack_with_no_layer": 0.203}, "r2SCAN": {"vacuum_step_hafnia_less_silica_eV": 0.352, "slab_gap_eV": 3.445, "highest_filled_state_shares": {"O": 0.94, "Si": 0.0, "Hf": 0.05, "Nb": 0.01, "Mg": 0.0}, "lowest_empty_state_shares": {"O": 0.33, "Si": 0.0, "Hf": 0.07, "Nb": 0.6, "Mg": 0.0}, "threshold_shift_V": -0.806, "largest_force_left_eV_per_angstrom": 0.106, "dopants": {"Mg": {"effective_coordination_number": 3.98, "oxygen_bond_angstrom": 1.99, "share_of_its_oxygens_on_Si": 0.53, "share_of_its_oxygens_on_Hf": 0.82}, "Nb": {"effective_coordination_number": 4.3, "oxygen_bond_angstrom": 1.895, "share_of_its_oxygens_on_Si": 0.18, "share_of_its_oxygens_on_Hf": 0.65}}, "Si_O_Si_bridges": 39, "oxygens_on_one_Si": 18, "O_O_bonds": 0}, "structure_from_the_learned_potentials": {"cell_angstrom": [10.5, 10.5, 29.0], "elements": "O O Si Si Si O O O Si O O Si O O Si O Si O Si Si O O O O O Si O Si O O O O Si O Si Si O O Si O O O O Si O O O O O O Si O O Si O O O O O O Si O Si O Si Si O O O Si Si O O O O O O O Hf O O Hf O Hf O Hf Hf O Hf O Hf Hf O O Hf O O O Hf O O O O O O Hf O O Hf O O Hf O O Hf O Hf O Hf O Hf Hf Hf O Hf O Hf O O O Hf O O O O O O O O O Hf O O Hf Nb O O O O Nb O O O O O Mg Mg O O O Mg O O Mg Nb Nb", "tags": "1110001110011001101110100001111000000010001001111010111100111110101110002211112111212211122112112221222112211121111121111221221112121211221111121111111111111111111111", "positions_angstrom": [[6.439, 9.002, 10.158], [0.747, 10.41, 10.95], [1.763, 7.089, 10.871], [5.177, 0.056, 6.94], [10.236, 8.836, 7.326], [8.065, 0.122, 8.639], [1.936, 2.561, 10.47], [10.396, 1.117, 14.647], [5.918, 2.269, 11.697], [1.141, 4.42, 7.72], [4.697, 5.555, 5.76], [1.867, 2.835, 12.075], [8.945, 3.143, 10.371], [2.021, 5.082, 5.355], [1.091, 3.98, 6.153], [3.301, 4.952, 9.529], [5.378, 10.296, 13.623], [6.965, 6.523, 6.903], [10.272, 9.247, 10.492], [4.604, 3.976, 9.275], [1.214, 6.386, 9.538], [5.476, 10.496, 8.503], [8.098, 6.978, 9.291], [4.266, 1.364, 6.541], [8.49, 2.088, 6.91], [3.159, 6.142, 5.885], [2.283, 10.496, 5.57], [6.682, 0.02, 9.542], [2.004, 6.144, 12.147], [0.447, 3.399, 12.483], [4.703, 6.019, 12.351], [9.384, 10.019, 6.53], [2.674, 8.983, 6.083], [4.204, 9.258, 6.661], [2.622, 1.268, 6.553], [8.585, 3.684, 6.567], [8.774, 4.814, 7.747], [2.877, 6.382, 7.472], [2.848, 1.685, 9.425], [6.706, 0.15, 6.334], [2.934, 7.616, 5.201], [1.292, 8.655, 6.915], [5.889, 1.746, 17.36], [8.154, 0.487, 7.061], [1.854, 2.555, 5.975], [8.775, 8.972, 11.042], [3.927, 2.645, 8.697], [5.223, 1.382, 12.945], [5.252, 3.443, 10.696], [9.471, 7.399, 7.133], [4.605, 5.713, 15.359], [7.084, 4.106, 5.976], [6.841, 7.105, 11.64], [1.366, 0.592, 14.231], [6.548, 1.17, 10.664], [2.997, 8.149, 10.796], [10.009, 3.853, 5.72], [5.543, 4.683, 8.123], [3.771, 5.042, 16.57], [0.471, 7.958, 11.365], [7.634, 7.927, 10.515], [3.078, 3.814, 12.548], [2.356, 10.249, 16.935], [2.164, 1.002, 8.113], [3.294, 5.393, 12.814], [2.068, 5.464, 8.536], [1.548, 9.634, 13.523], [3.536, 0.615, 10.412], [6.893, 3.247, 12.605], [8.352, 6.4, 7.766], [6.032, 5.204, 6.65], [10.206, 9.215, 8.907], [9.407, 3.313, 22.154], [1.901, 10.174, 21.535], [2.32, 1.57, 19.888], [2.108, 1.412, 12.934], [6.846, 9.77, 13.128], [8.635, 5.135, 12.308], [3.344, 8.574, 21.984], [10.263, 3.526, 18.014], [7.834, 6.663, 18.733], [6.884, 5.59, 13.043], [9.986, 8.657, 23.799], [6.008, 3.62, 21.029], [1.932, 1.579, 23.46], [3.113, 1.537, 21.797], [9.912, 2.753, 15.969], [5.006, 5.734, 20.76], [2.602, 10.02, 11.724], [4.161, 3.356, 21.95], [8.719, 1.394, 21.949], [0.728, 0.028, 19.875], [0.512, 6.912, 14.94], [6.843, 4.73, 22.694], [6.097, 10.385, 20.825], [5.081, 7.213, 15.598], [9.798, 7.007, 21.913], [7.245, 7.72, 23.725], [5.969, 6.594, 22.773], [5.637, 9.267, 18.84], [9.912, 10.149, 21.659], [1.537, 3.529, 21.66], [2.013, 8.625, 23.614], [6.858, 2.15, 21.973], [8.309, 8.639, 16.805], [0.658, 6.9, 23.374], [1.755, 6.789, 21.675], [4.902, 1.505, 20.249], [6.173, 7.454, 19.74], [2.448, 5.111, 20.026], [1.924, 5.004, 23.683], [4.109, 2.009, 18.512], [9.384, 8.922, 14.164], [2.849, 8.248, 20.043], [1.558, 5.645, 16.053], [8.858, 1.278, 12.459], [8.752, 5.217, 21.915], [3.756, 0.247, 17.604], [1.07, 3.368, 19.554], [7.825, 4.29, 20.166], [1.288, 7.049, 19.673], [3.056, 5.15, 21.975], [0.544, 3.362, 23.354], [4.908, 6.937, 18.21], [8.414, 8.517, 22.32], [9.928, 1.397, 23.642], [4.818, 8.798, 16.901], [10.272, 5.265, 19.934], [7.663, 8.946, 20.256], [7.412, 10.31, 22.318], [3.893, 5.246, 18.609], [9.948, 5.188, 23.695], [1.108, 0.058, 17.883], [5.429, 8.365, 21.536], [7.437, 6.776, 21.358], [0.033, 8.585, 19.395], [3.974, 6.74, 23.035], [4.34, 10.498, 22.222], [8.876, 1.334, 17.162], [9.764, 5.982, 17.016], [9.014, 7.379, 15.591], [10.269, 1.741, 20.191], [5.194, 3.756, 19.023], [0.72, 10.247, 23.248], [8.44, 0.104, 13.816], [1.011, 3.867, 15.601], [8.651, 3.541, 14.782], [7.474, 1.104, 14.935], [7.579, 1.116, 19.774], [9.051, 3.288, 12.07], [5.658, 4.686, 14.643], [2.241, 0.647, 15.564], [7.622, 6.608, 14.475], [1.912, 6.283, 17.924], [2.822, 8.715, 16.648], [8.712, 8.559, 18.653], [0.455, 8.043, 13.421], [7.754, 3.863, 17.542], [3.163, 5.76, 14.407], [5.112, 10.006, 15.179], [4.972, 7.886, 11.581], [2.661, 3.387, 18.22], [4.341, 9.425, 12.672], [6.78, 2.944, 14.731], [8.886, 5.082, 18.507], [7.523, 2.028, 18.137]]}, "structure_after_r2SCAN": {"cell_angstrom": [10.5, 10.5, 29.0], "elements": "O O Si Si Si O O O Si O O Si O O Si O Si O Si Si O O O O O Si O Si O O O O Si O Si Si O O Si O O O O Si O O O O O O Si O O Si O O O O O O Si O Si O Si Si O O O Si Si O O O O O O O Hf O O Hf O Hf O Hf Hf O Hf O Hf Hf O O Hf O O O Hf O O O O O O Hf O O Hf O O Hf O O Hf O Hf O Hf O Hf Hf Hf O Hf O Hf O O O Hf O O O O O O O O O Hf O O Hf Nb O O O O Nb O O O O O Mg Mg O O O Mg O O Mg Nb Nb", "tags": "1110001110011001101110100001111000000010001001111010111100111110101110002211112111212211122112112221222112211121111121111221221112121211221111121111111111111111111111", "positions_angstrom": [[6.463, 8.991, 10.119], [0.802, 10.434, 10.89], [1.782, 7.133, 10.808], [5.177, 0.056, 6.94], [10.236, 8.836, 7.326], [8.065, 0.122, 8.639], [1.9, 2.606, 10.401], [10.439, 1.151, 14.579], [5.912, 2.257, 11.648], [1.141, 4.42, 7.72], [4.697, 5.555, 5.76], [1.866, 2.879, 12.008], [9.017, 3.026, 10.257], [2.021, 5.082, 5.355], [1.091, 3.98, 6.153], [3.297, 4.977, 9.534], [5.425, 10.296, 13.533], [6.965, 6.523, 6.903], [10.297, 9.282, 10.485], [4.585, 3.988, 9.258], [1.203, 6.421, 9.489], [5.476, 10.496, 8.503], [8.111, 6.985, 9.282], [4.266, 1.364, 6.541], [8.49, 2.088, 6.91], [3.159, 6.142, 5.885], [2.283, 10.496, 5.57], [6.689, 0.014, 9.532], [2.046, 6.165, 12.053], [0.456, 3.454, 12.419], [4.739, 6.002, 12.202], [9.384, 10.019, 6.53], [2.674, 8.983, 6.083], [4.204, 9.258, 6.661], [2.622, 1.268, 6.553], [8.585, 3.684, 6.567], [8.774, 4.814, 7.747], [2.877, 6.382, 7.472], [2.836, 1.731, 9.399], [6.706, 0.15, 6.334], [2.934, 7.616, 5.201], [1.292, 8.655, 6.915], [5.959, 1.764, 17.16], [8.154, 0.487, 7.061], [1.854, 2.555, 5.975], [8.799, 9.006, 11.032], [3.869, 2.706, 8.622], [5.209, 1.373, 12.877], [5.237, 3.413, 10.642], [9.471, 7.399, 7.133], [4.661, 5.702, 15.226], [7.084, 4.106, 5.976], [6.878, 7.136, 11.63], [1.413, 0.657, 14.158], [6.571, 1.17, 10.632], [3.008, 8.194, 10.711], [10.009, 3.853, 5.72], [5.543, 4.683, 8.123], [3.859, 4.992, 16.423], [0.495, 7.988, 11.33], [7.672, 7.946, 10.511], [3.106, 3.829, 12.447], [2.435, 10.23, 16.77], [2.164, 1.002, 8.113], [3.334, 5.404, 12.699], [2.068, 5.464, 8.536], [1.604, 9.693, 13.452], [3.576, 0.706, 10.391], [6.922, 3.213, 12.509], [8.352, 6.4, 7.766], [6.032, 5.204, 6.65], [10.206, 9.215, 8.907], [9.458, 3.274, 21.963], [1.952, 10.135, 21.345], [2.374, 1.535, 19.693], [2.127, 1.463, 12.848], [6.888, 9.795, 13.021], [8.621, 5.111, 12.04], [3.395, 8.535, 21.793], [10.336, 3.531, 17.854], [7.896, 6.633, 18.542], [6.947, 5.546, 12.939], [10.036, 8.618, 23.608], [6.046, 3.571, 20.857], [1.983, 1.54, 23.27], [3.164, 1.498, 21.607], [9.876, 2.836, 15.818], [5.048, 5.689, 20.564], [2.654, 10.06, 11.674], [4.212, 3.317, 21.759], [8.769, 1.356, 21.759], [0.779, -0.002, 19.695], [0.584, 6.913, 14.809], [6.893, 4.691, 22.504], [6.142, 10.35, 20.647], [5.155, 7.197, 15.428], [9.849, 6.968, 21.722], [7.295, 7.682, 23.534], [6.02, 6.555, 22.583], [5.702, 9.242, 18.677], [9.963, 10.11, 21.468], [1.587, 3.49, 21.47], [2.064, 8.586, 23.423], [6.911, 2.118, 21.791], [8.33, 8.634, 16.646], [0.709, 6.861, 23.183], [1.806, 6.75, 21.484], [4.946, 1.477, 20.072], [6.229, 7.423, 19.562], [2.49, 5.074, 19.841], [1.975, 4.966, 23.492], [4.165, 1.979, 18.334], [9.442, 8.935, 14.062], [2.904, 8.207, 19.851], [1.595, 5.625, 15.911], [8.937, 1.244, 12.366], [8.802, 5.178, 21.724], [3.828, 0.192, 17.474], [1.142, 3.335, 19.381], [7.874, 4.2, 19.906], [1.336, 7.021, 19.495], [3.106, 5.111, 21.784], [0.595, 3.323, 23.164], [4.968, 6.909, 18.03], [8.465, 8.478, 22.13], [9.978, 1.358, 23.451], [4.875, 8.766, 16.764], [10.311, 5.243, 19.766], [7.719, 8.902, 20.08], [7.462, 10.272, 22.127], [3.959, 5.22, 18.449], [9.999, 5.149, 23.504], [1.173, 0.0, 17.705], [5.479, 8.326, 21.346], [7.483, 6.725, 21.159], [0.083, 8.554, 19.219], [4.024, 6.702, 22.845], [4.39, 10.459, 22.031], [8.924, 1.346, 17.031], [9.863, 5.981, 16.859], [9.083, 7.375, 15.464], [10.32, 1.708, 20.001], [5.276, 3.711, 18.835], [0.77, 10.208, 23.057], [8.487, 0.112, 13.734], [1.023, 3.859, 15.426], [8.685, 3.58, 14.514], [7.522, 1.134, 14.833], [7.617, 1.075, 19.593], [9.076, 3.261, 11.952], [5.701, 4.67, 14.501], [2.345, 0.708, 15.449], [7.728, 6.551, 14.346], [2.006, 6.263, 17.758], [2.878, 8.704, 16.431], [8.764, 8.542, 18.485], [0.538, 8.101, 13.367], [7.909, 3.844, 17.202], [3.216, 5.769, 14.287], [5.184, 10.002, 15.083], [5.004, 7.88, 11.516], [2.726, 3.36, 18.043], [4.381, 9.42, 12.592], [6.816, 2.965, 14.686], [8.94, 5.053, 18.332], [7.569, 2.048, 17.987]]}, "run_times": ["melt and quench of 2 cells with the learned potential PET-MAD, 64 runs (166 atoms): 3,460 to 5,289 s each on 4 vCPUs (AMD EPYC).", "r²SCAN relaxation, 128 runs (166 atoms): 103 to 1,461 s each on 16 vCPUs (AMD EPYC, Intel Xeon).", "HSE06 single point, 4 runs (166 atoms): 423 to 511 s each on 16 vCPUs (AMD EPYC)."]}